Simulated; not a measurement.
{"formula": "LaSnSe", "space_group": "I4/mmm", "property": "orbital make-up of the electronic states", "method": {"name": "r²SCAN+rVV10, with Löwdin's projections of the states", "program": "our DFT code", "known_error": "In our tests on 61 crystals, our DFT code and VASP agreed within 0.05 eV on a centre and 1 point on a share nine times in ten, but another choice of orbitals often changes a share by 10 to 60% of itself, and typically moves a centre by 0.1 eV, or by 0.3 for an early metal's d and 0.7 for a metal's p."}, "notes": ["Our DFT code projects the states on free atoms' orbitals, made orthogonal by Löwdin's method, and our own script averages over energy, so counts and shares are approximate.", "A shell's centre is the mean energy of the middle 80% of its filled states, over all its element's atoms, and its marks are the means around their 10% and 90% points. Its count includes its share of the bonds, so a formally empty shell has one too.", "Energies are from the Fermi level, and states are counted down to −12 eV, or −17 for La 5d, Sn 5s, Sn 5p and Se 4p. A shell may have gaps between its marks, so its centre is a mean and needn't be a level. Weight in a distant band can pull a mark far out, and the centre too.", "Densities of states are of both spins, and are converged to about 5%, except beside narrow peaks and in dips. Those at the Fermi level are averaged over about 0.1 eV, so beside a steep edge they take in its tail.", "The rest of the states lies in shells that aren't named, such as most elements' outer s, or in no orbital, as between the atoms. Most metals' empty p shells aren't projected on, so their neighbours' counts and shares take in part of that weight.", "The d shell of La is wide enough to take in part of the neighbours' states, so its weight in the filled states and at the Fermi level can be too high.", "The f shell of La is empty in the free atom, so its count is mixed in from other states, and its weight in the filled states and at the Fermi level depends much on the projection.", "These states are calculated without spin–orbit coupling, which would split Se 4p and Sn 5p."], "structure": {"cell": {"a": 4.203, "c": 19.17}, "sites": [["La", "4e", 0, 0, 0.1521], ["Sn", "4c", 0, 0.5, 0], ["Se", "4e", 0, 0, 0.3129]], "relaxed_in": "r²SCAN+rVV10", "starting_structure": "a calculated one from the Alexandria database"}, "values": {"filled_shells": {"La 5d": {"electrons_per_atom": 1.9, "centre_eV": null, "lower_mark_eV": null, "upper_mark_eV": -0.4}, "La 4f": {"electrons_per_atom": 0.2, "centre_eV": -1.88, "lower_mark_eV": -3.5, "upper_mark_eV": -0.3}, "Sn 5s": {"electrons_per_atom": 1.4, "centre_eV": -6.94, "lower_mark_eV": -9.5, "upper_mark_eV": -3.0}, "Sn 5p": {"electrons_per_atom": 2.7, "centre_eV": -2.21, "lower_mark_eV": null, "upper_mark_eV": -0.4}, "Se 4p": {"electrons_per_atom": 4.5, "centre_eV": -2.92, "lower_mark_eV": -4.0, "upper_mark_eV": -1.7}}, "states_at_the_fermi_level_per_eV_per_atom": 0.47, "mean_states_per_eV_per_atom_in_ranges_from_the_fermi_level": {"−1.5 to 0 eV": 0.49, "−0.3 to 0 eV": 0.41, "0 to 0.3 eV": 0.48, "0 to 1.5 eV": 0.25}, "shares_at_the_fermi_level_percent": {"Sn 5p": 45, "La 5d": 40, "La 4f": 5, "Se 4p": 4, "Sn 5s": 3, "the rest": 2}, "states_at_the_fermi_level_per_eV_per_atom_of_its_element": {"La 5d": 0.57, "La 4f": 0.072, "Sn 5s": 0.041, "Sn 5p": 0.64, "Se 4p": 0.061}}, "ground_state": {"method": "r²SCAN+rVV10", "program": "our DFT code", "energy_above_hull_meV_per_atom": 25, "magnetic_order": "none"}, "notes_on_the_results": {"notes": ["Part of La 5d lies far down, among the s bands, which pull its lower mark down to −9.3 eV, and can pull its centre too, which comes out at −2.95 eV, so neither is given as a value.", "Part of Sn 5p lies far down, among the s bands, which pull its lower mark down to −7.0 eV, so that isn't given as a value.", "Within 1.5 eV of the Fermi level the density of states, per eV and atom and averaged over about 0.1 eV, is highest (0.88) at −0.60 eV. It stays above half of that from −0.93 to −0.33 eV. Within 1.5 eV of the Fermi level it is lowest (0.14) at +0.65 eV."]}, "run_times": {"this_property": ["Our DFT code, r²SCAN+rVV10 single point with density of states (6 atoms, 9×9×9 k-mesh, 16×16×16 k-mesh for the density of states): 14 s on 16 vCPUs (AMD EPYC)."]}}